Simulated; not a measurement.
{"formula": "Mg5O4(OH)2", "space_group": "P-3m1", "property": "relaxed structure and formation energy", "method": {"name": "r²SCAN+rVV10", "program": "dft", "known_error": "On layered crystals in our tests, it missed measured formation enthalpies by 0.08 eV per atom and volumes by 1.9% on average. Its competing phases and elements may have used any of our builds. Put on one zero, their energies agreed within 0.13 meV per atom in nine of ten, but about one magnetic run in fifty ended in another state."}, "notes": ["A learned potential took the relaxation's first steps, and DFT finished it. No distortion of lower symmetry was looked for, except any that an order of spins or orbitals brings, so the crystal may be unstable against one.", "The hull is built from a list of measured and predicted phases of these elements, in the same method. Most of those were relaxed by a learned potential and then loosely by DFT, which in a few left the potential's cell as it was.", "A label such as Mg1 counts that element's sites, in the structure's order.", "The formation energy is relative to hcp Mg, O₂ molecules and H₂ molecules.", "Our list of phases has no other structure of this formula, so none was compared.", "The relaxed crystal is itself among the listed phases, one from the Materials Project.", "The gap in r²SCAN+rVV10 is typically 20 to 30% too narrow, by our tests."], "values": {"formation_energy_eV_per_atom": -2.579, "energy_above_hull_meV_per_atom": 17, "cohesive_energy_eV_per_atom": 4.95, "band_gap_eV": 4.94, "gap_is_direct": true, "least_direct_gap_eV": 4.94, "density_g_per_cm3": 3.21, "volume_Å3_per_atom": 8.73, "magnetic_order": "none", "dimensions_of_bonding": 2, "is_polar": false, "nearest_neighbours_Å": {"O–H": 0.96, "Mg–O": 2.03}, "neighbours": {"Mg1 and Mg2": "6 O at 2.11 Å [MgO₆ octahedron]", "Mg3": "6 O (3 at 2.03 and 3 at 2.12 Å) [MgO₆ octahedron, angles 87 to 95°]", "O1 and O3": "6 Mg at 2.11 to 2.12 Å", "O2": "1 H at 0.96 Å and 3 Mg at 2.03 Å", "H": "1 O at 0.96 Å, facing 3 O at 2.49 Å (O–H···O 136°)"}, "shortest_distances_of_other_pairs_Å": {"Mg–Mg": 2.97}, "lowest_mixture_of_other_formulas": [{"formula": "MgO", "space_group": "Fm-3m", "share_of_atoms": 0.615, "formation_energy_eV_per_atom": -3.026, "structure_is_from": "the Materials Project"}, {"formula": "Mg(OH)2", "space_group": "P-3m1", "share_of_atoms": 0.385, "formation_energy_eV_per_atom": -1.908, "structure_is_from": "the Materials Project"}], "energy_above_that_mixture_meV_per_atom": 17}, "structure": {"cell": {"a": 3.002, "c": 14.545}, "sites": [["Mg", "1a", 0, 0, 0], ["Mg", "2d", "1/3", "2/3", 0.1659], ["Mg", "2d", "1/3", "2/3", 0.6676], ["O", "2c", 0, 0, 0.2489], ["O", "2d", "1/3", "2/3", 0.4054], ["O", "2d", "1/3", "2/3", 0.9171], ["H", "2d", "1/3", "2/3", 0.4713]], "relaxed_in": "r²SCAN+rVV10", "before_relaxation": {"source": "a calculated one from the Materials Project", "space_group": "P-3m1", "cell": {"a": 3.007, "c": 14.538}, "sites": [["Mg", "1a", 0, 0, 0], ["Mg", "2d", "1/3", "2/3", 0.1661], ["Mg", "2d", "1/3", "2/3", 0.6669], ["O", "2c", 0, 0, 0.2494], ["O", "2d", "1/3", "2/3", 0.4063], ["O", "2d", "1/3", "2/3", 0.9169], ["H", "2d", "1/3", "2/3", 0.4723]]}}, "notes_on_the_results": {"notes": ["Through their 6 O, Mg1 and Mg2 each share edges with 12 Mg, and corners with 6 Mg (Mg–O–Mg 180°). Through its 6 O, Mg3 shares edges with 9 Mg, and corners with 3 Mg (Mg–O–Mg 180°).", "The strongest bonds, judged by their lengths, form layers, and the shortest contact between those is H–H at 1.92 Å. Between atoms other than H it is O–O at 3.25 Å.", "No moments survive from a start with parallel spins.", "The band gap is direct, at Γ."]}, "run_times": {"relaxation_and_ground_state": ["The learned potential PET-MAD, first guess at the structure, which DFT may not use (13 atoms): 15 s on 4 vCPUs (Intel Xeon).", "r²SCAN+rVV10 single point (13 atoms, 128 k-points, spin-polarised): 5 s on 4 vCPUs (AMD EPYC 9R45).", "r²SCAN+rVV10 relaxation, 2 runs (13 atoms): 8 s (128 k-points, 8 steps) and 8 s (432 k-points, 2 steps) on 4 vCPUs (Intel Xeon 6975P-C).", "r²SCAN+rVV10 single point with band energies, 2 runs (13 atoms, 128 k-points): 6 s (bands at 79 k-points) and 8 s (bands at 3 k-points) on 4 vCPUs (Intel Xeon).", "Together these used 3.3 vCPU-minutes."]}}